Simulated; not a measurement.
{"formula": "Cu3VSe4", "space_group": "P-43m", "property": "point defect", "of": {"defect": "Cu vacancy"}, "method": {"name": "HSE06 supercell at one k-point, with the atoms held where r²SCAN left them after a search in PBEsol, and corrected for its size", "program": "VASP 6.6.1, with our DFT code for the band gap and the permittivities, and pydefect 0.10.1 for the correction", "known_error": "This sort of defect wasn't checked systematically, but donors' levels deeper than 0.1 eV were 0.3 eV from measured ones on average, and anion vacancies' 0.5 eV."}, "notes": ["Charges from +1 to −1 were calculated, in a supercell of 48 atoms whose images lie 9.7 Å apart. There, at one mean-value k-point, away from Γ, VASP relaxed five defect structures with PBEsol, and then, with r²SCAN, the best at each charge that the defect held. A relaxation stops, often at its first step in the second functional, once it is predicted to gain under 4 meV more in the first or 8 meV in the second, and that gain is counted. One that runs out of steps may have up to 50 meV left. The size correction (after Kumagai and Oba) uses a static permittivity of 8.1.", "The remaining notes are on the crystal's structure and ground state.", "r²SCAN puts Cu's and Ag's filled d levels too high, so such a compound's gap is typically 0.6 to 1.1 eV too narrow, and can close."], "caution": "Some of these results are doubtful; see the notes after them.", "structure": {"cell": {"a": 5.582}, "sites": [["Cu", "3c", 0, 0.5, 0.5], ["V", "1b", 0.5, 0.5, 0.5], ["Se", "4e", 0.2573, 0.2573, 0.2573]], "relaxed_in": "r²SCAN", "starting_structure": "a calculated one from the Materials Project"}, "values": {"host_band_gap_eV": 1.73, "stable_charges": [0, -1], "further_charges_may_be_stable": true, "transition_levels": [{"charges": "0/-1", "above_valence_band_eV": null, "below_conduction_band_eV": null}]}, "ground_state": {"method": "r²SCAN", "program": "our DFT code", "energy_above_hull_meV_per_atom": 0, "magnetic_order": "none"}, "notes_on_the_results": {"notes": ["VASP then ran HSE06 on three of the defect's structures and on the perfect cell, with the atoms held. Those are the states that were stable in r²SCAN or might become so, and the hybrid hasn't tested any other charge. The valence-band top is the perfect cell's highest level, moved by r²SCAN's step from its k-point to the true top, and the gap of 1.7 eV is HSE06's by our DFT code.", "A carrier is widely spread in the hybrid. In so small a cell its exchange with itself and the size correction then make its level too deep, so that isn't settled. In our tests such acceptors came out 0.15 to 0.35 eV deeper than measured.", "A charge of +1 isn't counted, since its last carriers are probably the band's own, which only so small a cell holds near the defect.", "As the Fermi level rises through the gap, the defect's charge seems to go from +1 to 0, then −1. (+1/0) isn't settled, and came out 0.04 eV above the valence-band top and 1.69 eV below the conduction-band bottom. (0/−1) isn't settled, and came out 0.36 eV above the valence-band top and 1.37 eV below the conduction-band bottom.", "Counting from the valence-band top, the study from r²SCAN's energies, in the same gap, has (0/−1) at 0.16 eV.", "At a charge of −1, its 4 nearest Se (at first 2.39 Å away) move about 0.05 Å inwards, and its 2 nearest V (at first 2.79 Å away) move about 0.05 Å outwards. At a charge of 0, with one unpaired electron, its 4 nearest Se (at first 2.39 Å away) move about 0.1 Å inwards, and its 2 nearest V (at first 2.79 Å away) move about 0.05 Å outwards. At a charge of +1, its 4 nearest Se (at first 2.39 Å away) move about 0.1 Å inwards, and its 2 nearest V (at first 2.79 Å away) move about 0.05 Å outwards.", "At a charge of +1 and 0 a carrier has a wide orbital, which in so small a cell gains up to 0.13 eV too much by exchange with itself, so it may be bound that much less."]}, "run_times": {"this_property": ["Our DFT code, r²SCAN single point (8 atoms, 54 k-points): 7 s on 4 vCPUs (AMD EPYC).", "Our DFT code, HSE06 single point with band energies (8 atoms, 5×5×5 k-mesh, bands at 4 k-points): 63 s on 16 vCPUs (AMD EPYC).", "Our DFT code, r²SCAN single point with band energies (8 atoms, 108 k-points, bands at 4 k-points): 13 s on 4 vCPUs (Intel Xeon).", "Our DFT code, r²SCAN DFPT Γ-point phonons, permittivity and Born charges with their ground state (8 atoms, 128 k-points, further k-points of its own for the field's response): 59 s on 4 vCPUs (AMD EPYC 9R45).", "pydefect, finite-size charge corrections, 7 runs: 1 to 3 s each on 4 vCPUs (AMD EPYC), summing to 18 s.", "Its runs, timed or not, include those on the perfect crystal, and the semilocal search for the defect's structures."]}}